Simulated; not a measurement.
{"material": "amorphous SiO₂/largely crystalline HfO₂ with an oxide layer of 75% W and 25% Sr", "family": "dipole layers between amorphous silica and largely crystalline hafnia", "design": {"dopant": "W", "codopant": "Sr", "share": 25}, "added_cations_1e14_per_cm2": {"Sr": 1.81, "W": 5.44}, "method": "Learned potentials made this structure. NEP89 quenched the two films, and PET-MAD relaxed them, and then, with every mass set to 25 u, melted the middle of the stack at 5000 K, held it at 3200 K for 4.5 ps, cooled it to 1400 K in 9 ps and then to 100 K, and relaxed it. r²SCAN at 500 eV (PAW, Γ point, dipole correction) then relaxed it for up to 12 steps, towards 0.12 eV/Å. Atoms tagged 0 stayed where the potentials put them, and those tagged 2 moved as one body. The undoped stacks' and crystalline oxides' values were calculated beforehand in the DFT code, with the same PAW files. A threshold shift is the vacuum step of a blank, which is the same stack with a layer of HfO₂, less this stack's.", "check_against_measurements": "This method missed its check: for six elements, differences between mean shifts were 0.32 V off, where 0.25 was allowed and predicting no change gives 0.44. That supports a large change's direction, and not its size. The other quantities are unchecked. Measured with Sr alone, in other stacks: the most negative of five caps of unknown dose (Kirsch et al., Applied Physics Letters, 2008), whose shifts were 0.25 to 0.6 V in size (Sivasubramani et al., VLSI Symposium 2007). No measured shift was compared for W.", "limits": "There is no silicon channel, gate metal or fixed charge, and the layer was put at the interface by hand. The potentials have no explicit long-range electrostatics. PET-MAD's energies favour large dipoles more than r²SCAN's do, so it probably exaggerates differences between layers. The slab's free faces can set its gap. The melt's height is fixed by an assumed volume for each oxide, which the added thickness mostly repeats.", "note": "This is one small glass. Its step scatters from glass to glass by 0.6 to 1.2 V, depending on the layer, so only the mean of many is a prediction. A state's shares are as the DFT code divides it among the atoms, and another division would give other shares.", "zero_of_the_shifts": "The blank only adds HfO₂ to HfO₂, which should shift nothing, yet its vacuum step lies 0.26 ± 0.05 V from that of the stack with no layer, for an unknown cause. So the zero of these shifts is unsure by about that much, and those from the blank were mostly more negative than the measured ones.", "threshold_shift_of_all_cells_V": {"mean": -0.501, "standard_error": 0.077, "cells": 128, "mean_from_the_stack_with_no_layer": -0.236}, "r2SCAN": {"vacuum_step_hafnia_less_silica_eV": 0.008, "slab_gap_eV": 1.772, "highest_filled_state_shares": {"O": 0.95, "Si": 0.0, "Hf": 0.04, "W": 0.0, "Sr": 0.0}, "lowest_empty_state_shares": {"O": 0.4, "Si": 0.02, "Hf": 0.01, "W": 0.56, "Sr": 0.0}, "threshold_shift_V": -1.866, "largest_force_left_eV_per_angstrom": 0.136, "dopants": {"Sr": {"effective_coordination_number": 4.92, "oxygen_bond_angstrom": 2.466, "share_of_its_oxygens_on_Si": 0.18, "share_of_its_oxygens_on_Hf": 0.45}, "W": {"effective_coordination_number": 4.86, "oxygen_bond_angstrom": 1.851, "share_of_its_oxygens_on_Si": 0.28, "share_of_its_oxygens_on_Hf": 0.52}}, "Si_O_Si_bridges": 42, "oxygens_on_one_Si": 12, "O_O_bonds": 0}, "structure_from_the_learned_potentials": {"cell_angstrom": [10.5, 10.5, 31.0], "elements": "O O Si O Si O O O O O Si Si O O O O O O O Si O O Si O O O O O Si O O O O Si O Si O Si O O Si O O O Si O O O Si O Si Si Si Si Si O O O O O O O O O Si Si Si Si O Si O Si Hf O O O Hf Hf O O O O O O Hf Hf O O O O O O O O O O O O O O O Hf Hf O O Hf Hf O O Hf Hf O O O Hf O O Hf Hf Hf O Hf O O O O O Hf O O Hf Hf O Hf O O O O Hf Hf O O Hf Hf O O W O O O O Sr W O W O O O O W O Sr O O O O O W O W O O", "tags": "0001001101111000001110110011010100000101011001001011111111001111100000001122122121212221211112212222221121111222212211221121211222112111121211121111111111111111111111111111", "positions_angstrom": [[3.497, 2.172, 6.586], [4.709, 10.22, 8.913], [0.591, 2.062, 8.948], [7.376, 2.523, 9.771], [2.102, 1.363, 6.596], [1.678, 7.81, 5.488], [0.868, 2.114, 10.551], [6.611, 2.327, 19.152], [9.574, 1.588, 8.604], [8.77, 0.347, 10.71], [6.031, 3.406, 9.561], [9.807, 5.412, 12.009], [5.432, 3.869, 11.019], [1.025, 2.388, 5.931], [9.637, 4.157, 6.679], [4.038, 8.484, 6.14], [7.383, 0.137, 8.555], [5.687, 0.768, 6.746], [4.938, 8.095, 10.728], [4.063, 4.53, 11.638], [8.694, 4.545, 12.67], [10.448, 8.305, 9.221], [4.904, 9.718, 10.487], [10.419, 6.477, 13.125], [1.365, 6.654, 7.869], [8.922, 6.267, 8.3], [8.006, 8.314, 9.996], [2.331, 7.843, 10.15], [2.509, 8.99, 6.246], [3.068, 10.313, 14.082], [2.26, 10.498, 5.721], [3.844, 10.13, 11.655], [4.19, 7.248, 8.517], [8.236, 1.189, 9.423], [9.948, 6.637, 5.954], [6.011, 10.142, 7.888], [7.526, 5.428, 6.259], [3.806, 7.176, 10.051], [5.747, 3.474, 6.661], [1.34, 0.97, 18.213], [4.978, 2.168, 7.201], [9.432, 6.349, 10.773], [0.638, 4.594, 11.502], [4.911, 2.234, 8.844], [9.001, 5.64, 6.808], [3.581, 7.838, 13.288], [5.216, 6.1, 6.621], [1.629, 1.094, 8.145], [1.356, 3.185, 11.653], [0.963, 3.523, 8.308], [3.537, 6.434, 14.119], [9.197, 7.294, 9.523], [5.261, 6.64, 16.828], [7.844, 9.556, 11.02], [1.865, 9.842, 15.055], [3.693, 5.694, 10.603], [4.071, 5.2, 13.145], [2.958, 3.357, 11.622], [6.573, 4.87, 8.714], [2.074, 9.091, 7.799], [0.99, 8.72, 14.275], [6.356, 10.192, 10.976], [1.018, 2.648, 13.194], [7.04, 8.994, 15.733], [4.014, 9.416, 13.129], [6.244, 4.941, 7.107], [4.938, 7.596, 7.149], [1.471, 7.997, 8.794], [6.199, 8.6, 7.421], [1.042, 6.544, 6.27], [1.518, 5.007, 5.986], [0.704, 3.779, 6.706], [10.037, 9.002, 21.35], [2.177, 2.747, 19.644], [6.402, 6.386, 23.696], [9.902, 3.864, 23.507], [6.328, 3.42, 21.396], [8.152, 5.271, 23.989], [8.148, 9.15, 25.442], [9.721, 7.288, 20.369], [6.402, 3.862, 23.505], [8.299, 5.06, 21.862], [2.902, 6.386, 23.698], [1.156, 5.917, 18.25], [4.651, 5.272, 23.988], [1.15, 0.024, 23.974], [8.155, 6.711, 25.509], [4.542, 2.579, 21.041], [9.901, 1.143, 23.688], [7.757, 0.506, 17.275], [8.141, 9.773, 21.708], [8.037, 2.479, 21.665], [5.898, 9.976, 19.41], [4.649, 9.151, 25.446], [4.652, 6.711, 25.512], [1.089, 5.01, 21.86], [6.399, 9.114, 23.493], [4.65, 3.897, 25.458], [9.902, 6.389, 23.687], [4.649, 1.456, 25.503], [9.902, 9.117, 23.491], [6.402, 7.861, 25.079], [4.892, 6.113, 20.152], [4.487, 7.803, 21.201], [2.902, 9.112, 23.492], [10.305, 4.75, 17.655], [9.783, 3.416, 21.469], [9.918, 1.827, 20.007], [5.207, 0.439, 16.984], [1.15, 5.272, 23.987], [9.902, 7.859, 25.074], [1.152, 3.898, 25.459], [1.151, 1.455, 25.505], [6.556, 3.075, 16.389], [2.902, 7.86, 25.079], [2.9, 1.138, 23.687], [1.986, 6.261, 14.682], [8.468, 7.486, 16.758], [9.901, 2.605, 25.086], [6.401, 2.604, 25.085], [10.497, 7.933, 16.517], [2.908, 9.039, 21.32], [8.15, 3.897, 25.461], [4.374, 6.412, 15.48], [2.9, 3.862, 23.503], [4.779, 4.984, 21.9], [5.14, 8.234, 17.297], [4.65, 0.022, 23.973], [1.146, 6.71, 25.509], [6.401, 1.139, 23.69], [8.208, 5.981, 20.074], [2.856, 3.706, 21.383], [8.151, 1.455, 25.507], [1.174, 6.324, 20.25], [6.765, 7.336, 20.441], [6.492, 4.796, 19.923], [1.12, 10.437, 21.75], [1.15, 9.15, 25.445], [1.649, 9.425, 18.317], [8.151, 0.025, 23.973], [4.638, 10.238, 21.895], [2.999, 5.334, 20.175], [6.234, 9.111, 21.33], [2.901, 2.604, 25.083], [2.805, 10.417, 19.787], [5.588, 9.456, 13.57], [1.078, 1.233, 20.098], [1.147, 2.433, 21.728], [8.124, 9.128, 12.562], [9.101, 3.026, 17.66], [4.784, 5.879, 18.129], [7.45, 4.636, 14.61], [7.5, 2.254, 17.625], [6.78, 6.352, 16.331], [0.349, 2.346, 14.871], [8.812, 7.691, 14.633], [0.831, 0.634, 15.24], [2.405, 9.376, 16.466], [7.819, 8.645, 18.154], [0.281, 7.039, 14.828], [8.714, 5.952, 18.05], [4.138, 1.731, 18.753], [0.916, 3.43, 16.131], [9.132, 2.474, 14.833], [6.474, 6.894, 13.57], [1.268, 7.84, 21.724], [2.354, 7.967, 19.486], [7.136, 8.43, 13.979], [9.901, 5.591, 15.709], [6.242, 9.673, 17.664], [9.956, 4.622, 19.798], [0.108, 9.809, 19.58]]}, "structure_after_r2SCAN": {"cell_angstrom": [10.5, 10.5, 31.0], "elements": "O O Si O Si O O O O O Si Si O O O O O O O Si O O Si O O O O O Si O O O O Si O Si O Si O O Si O O O Si O O O Si O Si Si Si Si Si O O O O O O O O O Si Si Si Si O Si O Si Hf O O O Hf Hf O O O O O O Hf Hf O O O O O O O O O O O O O O O Hf Hf O O Hf Hf O O Hf Hf O O O Hf O O Hf Hf Hf O Hf O O O O O Hf O O Hf Hf O Hf O O O O Hf Hf O O Hf Hf O O W O O O O Sr W O W O O O O W O Sr O O O O O W O W O O", "tags": "0001001101111000001110110011010100000101011001001011111111001111100000001122122121212221211112212222221121111222212211221121211222112111121211121111111111111111111111111111", "positions_angstrom": [[3.497, 2.172, 6.586], [4.709, 10.22, 8.913], [0.591, 2.062, 8.948], [7.388, 2.526, 9.752], [2.102, 1.363, 6.596], [1.678, 7.81, 5.488], [0.876, 2.042, 10.537], [6.441, 2.068, 18.813], [9.574, 1.588, 8.604], [8.772, 0.351, 10.706], [6.045, 3.397, 9.541], [9.901, 5.35, 11.994], [5.474, 3.839, 11.001], [1.025, 2.388, 5.931], [9.637, 4.157, 6.679], [4.038, 8.484, 6.14], [7.383, 0.137, 8.555], [5.687, 0.768, 6.746], [4.974, 8.05, 10.695], [4.08, 4.465, 11.58], [8.816, 4.456, 12.672], [10.448, 8.305, 9.221], [4.934, 9.68, 10.492], [10.605, 6.377, 13.08], [1.365, 6.654, 7.869], [8.922, 6.267, 8.3], [8.024, 8.293, 9.999], [2.338, 7.82, 10.143], [2.509, 8.99, 6.246], [3.265, 10.121, 14.174], [2.26, 10.498, 5.721], [3.906, 10.037, 11.704], [4.19, 7.248, 8.517], [8.236, 1.189, 9.423], [9.948, 6.637, 5.954], [6.011, 10.142, 7.888], [7.526, 5.428, 6.259], [3.81, 7.149, 10.05], [5.747, 3.474, 6.661], [1.085, 0.438, 18.133], [4.978, 2.168, 7.201], [9.47, 6.316, 10.786], [0.697, 4.525, 11.418], [4.911, 2.234, 8.844], [9.001, 5.64, 6.808], [3.658, 7.675, 13.232], [5.216, 6.1, 6.621], [1.629, 1.094, 8.145], [1.4, 3.114, 11.621], [0.963, 3.523, 8.308], [3.608, 6.282, 14.083], [9.215, 7.273, 9.543], [5.367, 6.405, 16.761], [7.886, 9.536, 11.03], [2.059, 9.672, 15.153], [3.71, 5.655, 10.573], [4.124, 5.061, 13.095], [2.999, 3.278, 11.508], [6.573, 4.87, 8.714], [2.074, 9.091, 7.799], [1.184, 8.525, 14.392], [6.388, 10.151, 10.976], [1.102, 2.562, 13.144], [7.152, 8.697, 15.694], [4.136, 9.248, 13.142], [6.244, 4.941, 7.107], [4.938, 7.596, 7.149], [1.471, 7.997, 8.794], [6.199, 8.6, 7.421], [1.042, 6.544, 6.27], [1.518, 5.007, 5.986], [0.704, 3.779, 6.706], [9.929, 8.49, 21.322], [2.176, 2.144, 19.587], [6.31, 5.886, 23.638], [9.81, 3.363, 23.448], [6.257, 3.008, 21.371], [8.06, 4.77, 23.93], [8.055, 8.65, 25.384], [9.635, 6.764, 20.363], [6.31, 3.361, 23.446], [8.191, 4.559, 21.789], [2.809, 5.885, 23.639], [1.076, 5.466, 18.201], [4.559, 4.771, 23.93], [1.058, -0.477, 23.916], [8.063, 6.211, 25.45], [4.506, 2.101, 21.057], [9.809, 0.642, 23.63], [7.963, 0.112, 17.255], [8.048, 9.283, 21.677], [7.926, 1.99, 21.55], [5.97, 9.603, 19.391], [4.557, 8.65, 25.388], [4.559, 6.21, 25.453], [1.015, 4.494, 21.784], [6.306, 8.614, 23.434], [4.558, 3.397, 25.399], [9.81, 5.888, 23.628], [4.557, 0.955, 25.444], [9.81, 8.617, 23.432], [6.31, 7.36, 25.02], [4.784, 5.655, 20.068], [4.39, 7.341, 21.087], [2.809, 8.611, 23.434], [10.202, 4.318, 17.657], [9.685, 2.909, 21.398], [9.818, 1.383, 19.888], [5.546, 0.267, 16.996], [1.058, 4.771, 23.929], [9.81, 7.358, 25.015], [1.06, 3.397, 25.401], [1.059, 0.954, 25.447], [6.438, 2.605, 15.907], [2.809, 7.36, 25.021], [2.808, 0.638, 23.628], [2.092, 6.05, 14.679], [8.583, 7.145, 16.723], [9.809, 2.104, 25.028], [6.309, 2.103, 25.026], [10.64, 7.762, 16.638], [2.787, 8.557, 21.249], [8.058, 3.396, 25.402], [4.511, 6.242, 15.384], [2.807, 3.361, 23.445], [4.684, 4.54, 21.837], [5.283, 7.995, 17.221], [4.557, -0.478, 23.914], [1.054, 6.21, 25.45], [6.309, 0.638, 23.632], [8.099, 5.508, 20.011], [2.77, 3.194, 21.316], [8.059, 0.955, 25.448], [1.099, 5.843, 20.211], [6.699, 6.896, 20.357], [6.385, 4.362, 19.86], [0.993, 9.938, 21.698], [1.058, 8.649, 25.386], [1.372, 8.859, 18.194], [8.059, -0.476, 23.915], [4.536, 9.748, 21.808], [2.924, 4.808, 20.07], [6.147, 8.627, 21.298], [2.809, 2.104, 25.024], [2.601, 9.904, 19.723], [5.72, 9.237, 13.528], [0.96, 0.715, 20.005], [1.044, 1.934, 21.64], [8.244, 9.081, 12.543], [8.78, 2.77, 17.362], [4.823, 5.621, 18.015], [7.272, 4.324, 14.415], [7.262, 1.834, 17.279], [6.872, 6.066, 16.232], [0.353, 2.084, 14.752], [9.015, 7.582, 14.607], [0.996, 0.444, 15.164], [2.567, 9.228, 16.571], [7.941, 8.273, 18.147], [0.398, 6.868, 14.82], [8.69, 5.61, 17.993], [4.166, 1.025, 18.905], [0.767, 3.173, 16.061], [9.149, 2.043, 14.593], [6.706, 6.714, 13.46], [1.188, 7.331, 21.686], [2.199, 7.49, 19.408], [7.298, 8.259, 13.938], [10.016, 5.489, 15.711], [6.457, 9.359, 17.672], [9.848, 4.117, 19.707], [-0.06, 9.308, 19.563]]}, "run_times": ["melt and quench of 2 cells with the learned potential PET-MAD, 64 runs (172 atoms): 2,326 to 5,954 s each on 4 vCPUs (AMD EPYC, Intel Xeon).", "r²SCAN relaxation, 128 runs (172 atoms): 147 to 1,812 s each on 16 vCPUs (AMD EPYC, Intel Xeon).", "HSE06 single point, 4 runs (172 atoms): 486 to 867 s each on 16 vCPUs (AMD EPYC, Intel Xeon)."]}